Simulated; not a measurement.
{"formula": "(O2)RhF5", "space_group": "C2/m", "property": "magnetic ground state among collinear orders", "method": {"name": "r²SCAN+rVV10", "program": "dft", "known_error": "On oxides and halides that come out as metals without a U in our tests, it told rightly whether a magnet has a net moment or is an antiferromagnet in 25 of 44, and gave moments to 32 of 38 that have no magnetic order. Its competing phases and elements may have used any of our builds. Put on one zero, their energies agreed within 0.13 meV per atom in nine of ten, but about one magnetic run in fifty ended in another state."}, "notes": ["The moments are spins alone, and a site's is that within a sphere whose radius is about 0.4 of its atom's shortest bond. That holds only a third to three quarters of a 4d or 5d ion's spin.", "A label such as F1 counts that element's sites, in the structure's order.", "The polarisation is averaged over about 0.1 eV, and is negative since it favours the spin of the negative moments.", "r²SCAN+rVV10 can give a metal moments that are too large, or that the real one lacks, and can choose the wrong order."], "caution": "Some of these results are doubtful; see the notes after them.", "structure": {"cell": {"a": 8.87, "b": 3.891, "c": 6.815, "beta": 113.94}, "sites": [["Rh", "2a", 0, 0, 0], ["O", "4h", 0, 0.3498, 0.5], ["F", "2b", 0, 0.5, 0], ["F", "4i", 0.1453, 0, 0.8664], ["F", "4i", 0.1719, 0, 0.2707]], "relaxed_in": "r²SCAN+rVV10", "starting_structure": "a calculated one from the Alexandria database"}, "values": {"magnetic_order": "ferrimagnetic", "kind_of_order_is_decided_in_this_method": true, "net_moment_μB_per_formula_unit": 0.0, "site_moments_μB": {"Rh": 0.79, "O": -0.45, "F1": 0.04, "F3": 0.13, "F2": 0.14}, "spin_polarisation_at_fermi_level_percent": -98, "whole_band_gap_of_the_insulating_spin_eV": 0.67, "list_of_orders": [{"order": "parallel spins on Rh with O opposed", "energy_meV_per_magnetic_atom": 0}, {"order": "spins opposed in none of the Rh–Rh pairs at 3.89 Å, all at 4.84 Å and all at 6.74 Å", "energy_meV_per_magnetic_atom": 12.4}, {"order": "spins opposed in none of the Rh–Rh pairs at 3.89 Å, all at 4.84 Å and all at 6.74 Å, with other directions of the spins on O (a net 1.6 μB per formula unit)", "energy_meV_per_magnetic_atom": 31}, {"order": "spins opposed in none of the Rh–Rh pairs at 3.89 Å, all at 4.84 Å and none at 6.74 Å", "energy_meV_per_magnetic_atom": 34}, {"order": "spins opposed in all of the Rh–Rh pairs at 3.89 Å, half at 4.84 Å and half at 6.74 Å", "energy_meV_per_magnetic_atom": 85}]}, "ground_state": {"method": "r²SCAN+rVV10", "program": "dft", "energy_above_hull_meV_per_atom": 49}, "notes_on_the_results": {"notes": ["By their coarse meshes of k-points, the list's energies can be several meV off.", "The crystal's relaxation began in space group Immm with 8 atoms in the primitive cell, and didn't keep that symmetry.", "The pairs that F bridges at over 140° are Rh–F–Rh at 3.89 Å (180°).", "This is the lowest state found from 41 collinear starts. The list's distances and energies, per Rh, are from rougher runs with fewer k-points, on one structure close to the final one. Spins are opposed in all of the contacts between its O₂ radicals and their nearest Rh atoms, at 3.67 Å. In the list, each spin on O was started as it lies to its nearest metal spin in this state, unless it has other directions. The list leaves out further states.", "It is a half-metal, with its gap in the spin of the positive moments. The crystal's O₂ or O₃ groups have unpaired electrons, which r²SCAN+rVV10 spreads into a band. The superoxides of K, Rb and Cs are really insulators (Kováčik et al., 2012, arXiv:1206.1423), and this crystal may well be one too.", "The ground state leaves out spin–orbit coupling, which is strong on Rh, and can change or remove the moments, and with them the order and any gap.", "A small strain that breaks the crystal's symmetry lowers its energy slightly, so it's probably unstable against that strain. These values are for it with its symmetry kept."]}}